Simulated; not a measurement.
{"formula": "Ru2IrO6", "space_group": "P321", "property": "Mössbauer parameters", "of": {"nucleus": "193Ir"}, "method": {"name": "r²SCAN", "program": "dft", "known_error": "These runs use the DFT code's usual PAW data, as the ground state did."}, "notes": ["The hyperfine field rests on the calculated magnetic order, leaves out its orbital and dipolar parts, which can be as large, and isn't given as a value. It has hardly been tested at this nucleus, and may be several times off.", "Spin–orbit coupling is left out, which can move the gradients at and beside Ir. In our tests it moved some heavy elements' by next to nothing, and Bi's in Bi₂Se₃ by over half.", "The gradients are those of the magnetic state, whose order, uneven filling of the orbitals or slight distortion can give a site a gradient or an asymmetry that the structure's symmetry forbids.", "The remaining notes are on the crystal's structure and ground state.", "Without a U, r²SCAN can turn an insulating oxide or halide with moments into a metal.", "The magnetic orders were compared without spin–orbit coupling, which is strong on Ru, and can change which is lowest.", "r²SCAN can give a metal moments that are too large, or that the real one lacks, and can choose the wrong order."], "structure": {"cell": {"a": 8.675, "c": 4.314}, "sites": [["Ru", "3e", 0.3511, 0, 0], ["Ru", "3f", 0.6851, 0, 0.5], ["Ir", "1a", 0, 0, 0], ["Ir", "2d", "1/3", "2/3", 0.4932], ["O", "6g", 0.105, 0.2252, 0.2336], ["O", "6g", 0.1104, 0.5715, 0.2478], ["O", "6g", 0.2125, 0.4404, 0.7322]], "relaxed_in": "r²SCAN", "starting_structure": "a calculated one from the Alexandria database"}, "values": {"sites": {"Ir1": {"isomer_shift_mm_per_s": -0.89, "quadrupole_splitting_mm_per_s": 1.84, "Vzz_1e21_V_per_m2": 12.0, "asymmetry": 0, "Vzz_axis": "along c", "contact_hyperfine_field_T": null}, "Ir2": {"isomer_shift_mm_per_s": -1.02, "quadrupole_splitting_mm_per_s": 1.45, "Vzz_1e21_V_per_m2": 9.38, "asymmetry": 0, "Vzz_axis": "along c", "contact_hyperfine_field_T": null}}, "mean_isomer_shift_mm_per_s": -0.98}, "ground_state": {"method": "r²SCAN", "program": "dft", "energy_above_hull_meV_per_atom": 93, "magnetic_order": "ferrimagnetic"}, "notes_on_the_results": {"notes": ["The parameters are for atoms at rest. Velocities are for the γ ray of 73 keV. The splitting has the sign of eQVzz, for the ground level's tabulated quadrupole moment Q of +751 mb (Stone, IAEA, INDC(NDS)-0833, 2021). A site's number counts its element's sites in the structure's order.", "At Ir1 the calculation gives a contact hyperfine field of −6.6 T, counted as positive along the crystal's net spin moment.", "At Ir2 the calculation gives a contact hyperfine field of +0.5 T, counted as positive along the crystal's net spin moment.", "By Löwdin's projections in the DFT code, Ir1's d orbitals hold 7.05 electrons, and dxy + dx²−y² − (dxz + dyz)/2 − dz² is −0.06, with z along the axis of Vzz; Ir2's d orbitals hold 7.06 electrons, and dxy + dx²−y² − (dxz + dyz)/2 − dz² is −0.02, with z along the axis of Vzz. These counts move charge from anions to cations, so they compare only between sites with like neighbours, and to about 0.03 electron. A positive imbalance makes Vzz more positive, but uneven p orbitals, which aren't counted, often outweigh it.", "The isomer shift is against Ir metal, from the density at the nucleus by a straight line that is fitted to the measured shifts of 7 sites. So few sites make the known error itself unsure, and five of them are complex ions, which we calculated in salts of our own choice.", "The remaining notes are on the crystal's structure and ground state.", "Another structure of this formula, one from our own calculations in space group P4_2/mnm, lies 93 meV per atom below the crystal.", "Spin–orbit coupling takes the ground state's density of states at the Fermi level from 0.36 to 0.46 per eV per atom."]}, "run_times": {"this_property": ["r²SCAN single point with electric field gradients (27 atoms, 360 k-points, spin-polarised): 3.4 min on 16 vCPUs (Intel Xeon).", "r²SCAN single point with electric field gradients on a coarser k-mesh as a check (27 atoms, 250 k-points, spin-polarised): 3.3 min on 4 vCPUs (Intel Xeon).", "r²SCAN single point (27 atoms, 360 k-points, spin-polarised): 2.7 min on 16 vCPUs (AMD EPYC).", "Together these used 1.8 vCPU-hours."]}}